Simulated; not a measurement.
{"formula": "W2Fe3Ir4", "space_group": "C2/m", "property": "relaxed structure and formation energy", "method": {"name": "r²SCAN", "program": "dft", "known_error": "On magnetic metals in our tests, it missed measured formation enthalpies by 0.08 eV per atom and volumes by 2% on average. Its competing phases and elements may have used any of our builds. Put on one zero, their energies agreed within 0.13 meV per atom in nine of ten, but about one magnetic run in fifty ended in another state."}, "notes": ["A learned potential took the relaxation's first steps, and DFT finished it. No distortion of lower symmetry was looked for, except any that an order of spins or orbitals brings, so the crystal may be unstable against one.", "The values with spin–orbit coupling rest on a further run, with no atom moved and the spins started along c. All the others leave it out.", "The hull is built from a list of measured and predicted phases of these elements, in the same method. Most of those were relaxed by a learned potential and then loosely by DFT, which in a few left the potential's cell as it was.", "In our tests the cohesive energies of 22 transition metals missed by 0.4 eV per atom on average, and a compound carries its elements' errors in proportion.", "The states at the Fermi level are averaged over about 0.1 eV.", "A label such as Fe1 counts that element's sites, in the structure's order.", "The formation energy is relative to bcc W, ferromagnetic bcc Fe and fcc Ir.", "Our list of phases has no other structure of this formula, so none was compared.", "r²SCAN puts the magnetic metals Cr, Fe and Co too low in energy beside many of their compounds, so one that has been made can seem unstable, most of all where that element is among its competing phases. In our tests, the formation energies of CoSb, Co₂P, Zr₂Co, HfCo₂, FeGe, FeSi and Cr₃Si lay about 0.1 to 0.2 eV per atom above measured ones, but those of Pt's alloys with Cr or Fe (CrPt₃, FePt, FePt₃ and Fe₃Pt) lay about as far below.", "r²SCAN can give a metal moments that are too large, or that the real one lacks, and can choose the wrong order."], "values": {"formation_energy_eV_per_atom": -0.16, "energy_above_hull_meV_per_atom": 102, "cohesive_energy_eV_per_atom": 6.65, "band_gap_eV": 0.0, "states_at_fermi_level_per_eV_per_atom": 0.64, "unenhanced_sommerfeld_coefficient_mJ_per_K2_per_mol_of_atoms": 1.5, "density_g_per_cm3": 17.35, "volume_Å3_per_atom": 13.87, "magnetic_order": "ferromagnetic", "kind_of_order_is_decided_in_this_method": true, "net_moment_μB_per_formula_unit": 8.29, "formation_energy_with_spin_orbit_eV_per_atom": -0.157, "band_gap_with_spin_orbit_eV": 0.0, "states_at_fermi_level_with_spin_orbit_per_eV_per_atom": 0.65, "dimensions_of_bonding": 3, "is_polar": false, "nearest_neighbours_Å": {"Ir–Ir": 2.65, "Fe–Ir": 2.67, "W–Ir": 2.67}, "neighbours": {"W": "7 Ir at 2.67 to 2.75 Å and 5 Fe (2 at 2.70, 1 at 2.71 and 2 at 2.72 Å) [cuboctahedron]", "Fe1": "8 Ir (4 at 2.67, 2 at 2.71 and 2 at 2.73 Å) and 4 W at 2.70 Å [cuboctahedron]", "Fe2": "6 Ir (5 at 2.68 and 1 at 2.69 Å), 3 Fe (1 at 2.69 and 2 at 2.70 Å) and 3 W (1 at 2.71 and 2 at 2.72 Å) [cuboctahedron]", "Ir1": "3 Ir (1 at 2.65 and 2 at 2.73 Å), 6 Fe (4 at 2.68, 1 at 2.69 and 1 at 2.71 Å) and 3 W (2 at 2.68 and 1 at 2.75 Å) [cuboctahedron]", "Ir2": "4 Fe (2 at 2.67, 1 at 2.68 and 1 at 2.73 Å), 4 W (1 at 2.67, 2 at 2.68 and 1 at 2.70 Å) and 4 Ir (2 at 2.72 and 2 at 2.73 Å) [cuboctahedron]"}, "shortest_distances_of_other_pairs_Å": {"W–W": 3.8}, "lowest_mixture_of_other_formulas": [{"formula": "Fe3Ir", "space_group": "P4/mmm", "share_of_atoms": 0.444, "formation_energy_eV_per_atom": -0.164, "structure_is_by_analogy": true}, {"formula": "WIr2", "space_group": "Pnma", "share_of_atoms": 0.333, "formation_energy_eV_per_atom": -0.367, "structure_is_from": "Alexandria"}, {"formula": "WIr", "space_group": "Pmma", "share_of_atoms": 0.222, "formation_energy_eV_per_atom": -0.301, "structure_is_from": "the Materials Project"}], "energy_above_that_mixture_meV_per_atom": 102}, "structure": {"cell": {"a": 8.526, "b": 3.799, "c": 8.066, "beta": 107.17}, "sites": [["W", "4i", 0.3334, 0, 0.7796], ["Fe", "2a", 0, 0, 0], ["Fe", "4i", 0.3349, 0, 0.4438], ["Ir", "4i", 0.0045, 0, 0.3375], ["Ir", "4i", 0.3354, 0, 0.1117]], "relaxed_in": "r²SCAN", "before_relaxation": {"source": "a calculated one from the Alexandria database", "space_group": "C2/m", "cell": {"a": 8.567, "b": 3.824, "c": 8.068, "beta": 107.88}, "sites": [["W", "4i", 0.3307, 0, 0.7764], ["Fe", "2a", 0, 0, 0], ["Fe", "4i", 0.3358, 0, 0.4457], ["Ir", "4i", 0.0056, 0, 0.3384], ["Ir", "4i", 0.3358, 0, 0.1127]]}}, "run_times": {"relaxation_and_ground_state": ["The learned potential PET-OMat, first guess at the structure, which DFT may not use (9 atoms): 10 s on 4 vCPUs (AMD EPYC).", "r²SCAN single point, 2 runs (9 atoms): 17 s (72 k-points, spin-polarised) and 26 s (384 k-points, light settings) on 4 vCPUs (Intel Xeon).", "r²SCAN single point, 19 runs (spin-polarised): from 12 s (18 atoms, 192 k-points, light settings) to 85 s (36 atoms, 144 k-points, light settings) on 16 vCPUs, summing to 8.6 min.", "r²SCAN relaxation, 6 runs (spin-polarised): from 16 s (9 atoms, 320 k-points, 6 steps) to 49 s (9 atoms, 768 k-points, 4 steps) on 16 vCPUs, summing to 3.1 min.", "r²SCAN single point with band energies (9 atoms, 784 k-points, bands at 548 k-points, spin-polarised): 38 s on 16 vCPUs (AMD EPYC).", "r²SCAN single point with density of states (9 atoms, 192 k-points, 1,536-point k-mesh for the density of states, spin-polarised): 15 s on 16 vCPUs (AMD EPYC).", "r²SCAN+SOC single point with density of states (9 atoms, 192 k-points, 1,536-point k-mesh for the density of states): 71 s on 16 vCPUs (Intel Xeon).", "Together these used 3.7 vCPU-hours."]}}